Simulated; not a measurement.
{"formula": "Ca5Rh2Au", "space_group": "I4/mcm", "property": "relaxed structure and formation energy", "method": {"name": "r²SCAN", "program": "dft", "known_error": "On alloys and other crystals with few anions or none in our tests, it missed measured formation enthalpies by 0.05 eV per atom and volumes by 1.5% on average. Its competing phases and elements may have used any of our builds. Put on one zero, their energies agreed within 0.13 meV per atom in nine of ten, but about one magnetic run in fifty ended in another state."}, "notes": ["A learned potential took the relaxation's first steps, and DFT finished it. No distortion of lower symmetry was looked for, except any that an order of spins or orbitals brings, so the crystal may be unstable against one.", "The values with spin–orbit coupling rest on a further run, with no atom moved. All the others leave it out.", "The hull is built from a list of measured and predicted phases of these elements, in the same method. Most of those were relaxed by a learned potential and then loosely by DFT, which in a few left the potential's cell as it was.", "In our tests the cohesive energies of 22 transition metals missed by 0.4 eV per atom on average, and a compound carries its elements' errors in proportion.", "The states at the Fermi level are averaged over about 0.1 eV.", "A label such as Ca1 counts that element's sites, in the structure's order.", "The formation energy is relative to fcc Ca, fcc Rh and fcc Au.", "Our list of phases has no other structure of this formula, so none was compared."], "structure": {"cell": {"a": 7.652, "c": 14.053}, "sites": [["Ca", "4c", 0, 0, 0], ["Ca", "16l", 0.1697, 0.6697, 0.1361], ["Rh", "8h", 0.377, 0.877, 0], ["Au", "4a", 0, 0, 0.25]], "relaxed_in": "r²SCAN", "before_relaxation": {"source": "a guess, made by putting other elements into another crystal's structure, and relaxing or resizing it with learned potentials", "space_group": "I4/mcm", "cell": {"a": 7.651, "c": 13.969}, "sites": [["Ca", "4c", 0, 0, 0], ["Ca", "16l", 0.1695, 0.6695, 0.1375], ["Rh", "8h", 0.3769, 0.8769, 0], ["Au", "4a", 0, 0, 0.25]]}}, "values": {"formation_energy_eV_per_atom": -0.49, "energy_above_hull_meV_per_atom": 0, "cohesive_energy_eV_per_atom": 3.58, "band_gap_eV": 0.0, "states_at_fermi_level_per_eV_per_atom": 0.51, "unenhanced_sommerfeld_coefficient_mJ_per_K2_per_mol_of_atoms": 1.21, "density_g_per_cm3": 4.87, "volume_Å3_per_atom": 25.71, "magnetic_order": "none", "formation_energy_with_spin_orbit_eV_per_atom": -0.488, "band_gap_with_spin_orbit_eV": 0.0, "states_at_fermi_level_with_spin_orbit_per_eV_per_atom": 0.57, "dimensions_of_bonding": 3, "is_polar": false, "nearest_neighbours_Å": {"Rh–Rh": 2.66, "Ca–Rh": 2.95, "Ca–Au": 3.26}, "neighbours": {"Ca1": "4 Rh at 3.03 Å, 8 Ca at 3.42 Å and 2 Au at 3.51 Å", "Ca2": "3 Rh (1 at 2.95 and 2 at 2.97 Å), 2 Au at 3.26 Å and 4 Ca (2 at 3.42, 1 at 3.64 and 1 at 3.67 Å)", "Rh": "1 Rh at 2.66 Å and 8 Ca (2 at 2.95, 4 at 2.97 and 2 at 3.03 Å)", "Au": "10 Ca (8 at 3.26 and 2 at 3.51 Å)"}, "lowest_mixture_of_other_formulas": [{"formula": "Ca4RhAu", "space_group": "C2/c", "share_of_atoms": 0.75, "formation_energy_eV_per_atom": -0.52, "structure_is_from": "Alexandria"}, {"formula": "CaRh2", "space_group": "P6_3/mmc", "share_of_atoms": 0.141, "formation_energy_eV_per_atom": -0.448, "structure_is_by_analogy": true}, {"formula": "Ca5Rh2", "space_group": "C2/c", "share_of_atoms": 0.109, "formation_energy_eV_per_atom": -0.333, "structure_is_from": "Alexandria"}], "energy_above_that_mixture_meV_per_atom": -1}, "notes_on_the_results": {"notes": ["The relaxed crystal is itself among the listed phases, one built by analogy with a form of Ca₅Rh₂Hg.", "No lower state came from starting with parallel or opposed spins."]}, "run_times": {"relaxation_and_ground_state": ["The learned potential PET-MAD, first guess at the structure, which DFT may not use (16 atoms): 9 s on 4 vCPUs (AMD EPYC).", "r²SCAN single point, 6 runs (16 atoms): from 13 s (75 k-points, light settings) to 26 s (3×3×3 k-mesh, spin-polarised) on 4 vCPUs (AMD EPYC), summing to 2.1 min.", "r²SCAN single point, 6 runs: from 10 s (16 atoms, 75 k-points, spin-polarised, light settings) to 43 s (32 atoms, 64 k-points, spin-polarised, light settings) on 16 vCPUs (AMD EPYC), summing to 2.3 min.", "r²SCAN relaxation (16 atoms, 5×5×5 k-mesh, 5 steps): 14 s on 16 vCPUs (AMD EPYC).", "r²SCAN single point with band energies (16 atoms, 5×5×5 k-mesh, bands at 70 k-points): 18 s on 16 vCPUs (AMD EPYC).", "r²SCAN single point with density of states (16 atoms, 75 k-points, 600-point k-mesh for the density of states): 13 s on 16 vCPUs (AMD EPYC).", "r²SCAN+SOC single point with density of states (16 atoms, 75 k-points, 600-point k-mesh for the density of states): 58 s on 16 vCPUs (AMD EPYC).", "Together these used 74 vCPU-minutes."]}}